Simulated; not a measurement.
{"formula": "CsIr(PO4)2", "space_group": "C2/m", "property": "relaxed structure and formation energy", "method": {"name": "r²SCAN", "program": "The DFT code, and the DFT code for spin–orbit coupling, in r²SCAN's locally collinear form", "known_error": "On oxides and halides in our tests, it missed measured formation enthalpies by 0.07 eV per atom and volumes by 1% on average. Its competing phases and elements may have used any of our builds. Put on one zero, their energies agreed within 0.13 meV per atom in nine of ten, but about one magnetic run in fifty ended in another state."}, "notes": ["A learned potential took the relaxation's first steps, and DFT finished it. No distortion of lower symmetry was looked for, except any that an order of spins or orbitals brings, so the crystal may be unstable against one.", "The values with spin–orbit coupling rest on a further run, with no atom moved and the spins started along c. All the others leave it out.", "The hull is built from a list of measured and predicted phases of these elements, in the same method. Most of those were relaxed by a learned potential and then loosely by DFT, which in a few left the potential's cell as it was.", "In our tests the cohesive energies of 22 transition metals missed by 0.4 eV per atom on average, and a compound carries its elements' errors in proportion.", "A label such as O1 counts that element's sites, in the structure's order.", "The formation energy is relative to bcc Cs, fcc Ir, black P (measured enthalpies usually start from red P or else from white P, which lies higher) and O₂ molecules.", "Our list of phases has no other structure of this formula, so none was compared.", "Its gap is called direct or indirect in the zone of the magnetic cell, which is twice as large as the crystal's primitive cell and folds its bands.", "Its two gaps alone don't show whether spin–orbit coupling has inverted the bands.", "With spin–orbit coupling a gap in r²SCAN is usually too narrow, unless the bands are inverted, so it needn't be nearer the real one than the gap without.", "The magnetic orders were compared without spin–orbit coupling, which is strong on Ir, and can change which is lowest.", "r²SCAN can choose the wrong magnetic order, or give one to a crystal that really has none."], "caution": "Some of these results are doubtful; see the notes after them.", "values": {"formation_energy_eV_per_atom": -1.902, "energy_above_hull_meV_per_atom": 11, "cohesive_energy_eV_per_atom": 5.01, "band_gap_eV": 0.4, "gap_is_direct": false, "least_direct_gap_eV": 0.45, "density_g_per_cm3": 4.64, "volume_Å3_per_atom": 15.35, "magnetic_order": "antiferromagnetic", "kind_of_order_is_decided_in_this_method": true, "net_moment_μB_per_formula_unit": 0.0, "formation_energy_with_spin_orbit_eV_per_atom": -1.91, "band_gap_with_spin_orbit_eV": 0.25, "dimensions_of_bonding": 3, "is_polar": false, "nearest_neighbours_Å": {"P–O": 1.48, "Ir–O": 1.95, "Cs–O": 3.11}, "neighbours": {"Cs": "10 O (2 at 3.11, 4 at 3.27 and 4 at 3.29 Å)", "Ir": "6 O at 1.95 Å [IrO₆ octahedron]", "P": "4 O (1 at 1.48, 1 at 1.56 and 2 at 1.57 Å)", "O1": "1 P at 1.56 Å and 1 Ir at 1.95 Å (P–O–Ir 136°)", "O2": "1 P at 1.48 Å and 3 Cs (1 at 3.11 and 2 at 3.27 Å)", "O3": "1 P at 1.57 Å, 1 Ir at 1.95 Å (P–O–Ir 135°) and 1 Cs at 3.29 Å"}, "lowest_mixture_of_other_formulas": [{"formula": "Cs2IrP4O13", "space_group": "P-1", "share_of_atoms": 0.833, "formation_energy_eV_per_atom": -2.152, "structure_is_by_analogy": true}, {"formula": "IrO2", "space_group": "P4_2/mnm", "share_of_atoms": 0.125, "formation_energy_eV_per_atom": -0.949, "structure_is_from": "the Materials Project"}, {"formula": "O2", "space_group": "C2/m", "share_of_atoms": 0.042, "formation_energy_eV_per_atom": -0.028, "structure_is_from": "the Materials Project"}], "energy_above_that_mixture_meV_per_atom": 11}, "structure": {"cell": {"a": 8.108, "b": 5.215, "c": 8.766, "beta": 96.35}, "sites": [["Cs", "2a", 0, 0, 0], ["Ir", "2c", 0, 0, 0.5], ["P", "4i", 0.3743, 0, 0.6763], ["O", "4i", 0.2412, 0, 0.5339], ["O", "4i", 0.3177, 0, 0.831], ["O", "8j", 0.0113, 0.2616, 0.3426]], "relaxed_in": "r²SCAN", "before_relaxation": {"source": "a calculated one, made by putting other elements into a structure from the Materials Project or the Crystallography Open Database and relaxing it with the learned potential PET-OMat", "space_group": "C2/m", "cell": {"a": 8.309, "b": 5.257, "c": 8.947, "beta": 94.33}, "sites": [["Cs", "2a", 0, 0, 0], ["Ir", "2c", 0, 0, 0.5], ["P", "4i", 0.3656, 0, 0.6759], ["O", "4i", 0.2362, 0, 0.5397], ["O", "4i", 0.3105, 0, 0.8311], ["O", "8j", 0.0214, 0.2617, 0.3447]]}}, "notes_on_the_results": {"notes": ["Through its 6 O, Ir shares corners with 6 P. Through its 4 O, P shares corners with 3 Ir. That count leaves out Cs.", "In its magnetic order, a distortion shifts atoms by up to 0.01 Å, which is averaged out in the structure that is given.", "Without a U, the gap in r²SCAN of a compound with moments on an open d shell can be several times too narrow.", "By the formula's charges, its Ir has four 5d electrons, and in an octahedron spin–orbit coupling usually leaves such an ion with no moment (J = 0). So the real crystal may well have no moments on Ir, and no order of them. In our tests K₂OsBr₆ and Ba₂YIrO₆ kept their moments even with the coupling, though both are really non-magnetic (Warzanowski et al., doi:10.1103/PhysRevB.108.125120, 2023; and Hammerath et al., arXiv:1707.06027, 2017).", "The two runs' gaps are 0.25 eV with the coupling and 0.42 eV without it. The gap with the coupling is given as it stands, so its difference from the ground state's own gap includes the change of PAW data. The spins' common axis was held where it started, and another may be lower in energy.", "With spin–orbit coupling, Ir's spin density can point many ways within each atom, and r²SCAN has no unique form for that. The run with it takes the locally collinear form, which follows the spin's direction at each point. The gap and Ir's spin can depend strongly on that choice, and on the code. The projected form, which is the DFT code's default and takes only the spin along one axis, tends to give narrower gaps, and the multicollinear form wider ones. None is known to be the most accurate. We haven't tested this form's energies or densities of states against another code."]}, "run_times": {"relaxation_and_ground_state": ["r²SCAN single point, 2 runs (12 atoms): 11 s (50 k-points, spin-polarised) and 11 s (147 k-points, light settings) on 4 vCPUs (Intel Xeon).", "r²SCAN single point, 13 runs (spin-polarised): from 6 s (12 atoms, 192 k-points, light settings) to 42 s (12 atoms, 500 k-points) on 16 vCPUs, summing to 3.3 min.", "r²SCAN relaxation, 2 runs (spin-polarised): 13 s (24 atoms, 54 k-points, 5 steps) and 30 s (12 atoms, 243 k-points, 7 steps) on 16 vCPUs.", "r²SCAN single point with band energies, 2 runs (24 atoms, 112 k-points, spin-polarised): 39 s (bands at 37 k-points) and 85 s (bands at 215 k-points) on 16 vCPUs (Intel Xeon).", "r²SCAN single point with band energies (24 atoms, 45 k-points, bands at 13 k-points, spin-polarised): 36 s on 16 vCPUs (Intel Xeon).", "r²SCAN+SOC single point with band energies (24 atoms, 45 k-points, bands at 13 k-points, with a search for the band edges over many further k-points): 3.8 min on 16 vCPUs (Intel Xeon).", "Together these used 2.8 vCPU-hours."]}}